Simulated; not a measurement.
{"formula": "Sm(SeO3)Cl", "space_group": "Pnma", "property": "point defect", "of": {"defect": "F on O's site", "site": ["O", "4c", 0.2519, 0.25, 0.8145]}, "method": {"name": "HSE06 supercell at one k-point, with the atoms held where r²SCAN left them after a search in PBEsol, and corrected for its size", "program": "VASP 6.6.1, with our DFT code for the band gap and the permittivities, and pydefect 0.10.1 for the correction"}, "notes": ["A charge more negative than −1 would be unusual for this defect, and isn't counted. Its last electrons may be trapped on the host's atoms beside it.", "The remaining notes are on the crystal's structure and ground state.", "Sm is calculated as trivalent, with its 4f electrons held in the core, so their moment and levels are left out. Its PAW file is pslibrary's, regenerated with an added f projector that was set by agreement with VASP.", "Sm's empty 4f level may really lie below the conduction band, and narrow the gap.", "The gap in r²SCAN is usually too narrow, unless a real 4f level lies inside it."], "caution": "Some of these results are doubtful; see the notes after them.", "structure": {"cell": {"a": 7.38, "b": 7.104, "c": 8.974}, "sites": [["Sm", "4c", 0.1087, 0.25, 0.0382], ["Se", "4c", 0.213, 0.25, 0.6308], ["Cl", "4c", 0.4438, 0.25, 0.1823], ["O", "4c", 0.2519, 0.25, 0.8145], ["O", "8d", 0.143, 0.5754, 0.0688]], "relaxed_in": "r²SCAN", "starting_structure": "a calculated one from the Materials Project"}, "values": {"host_band_gap_eV": 6.04, "stable_charges": [1, 0, -1], "further_charges_may_be_stable": true, "transition_levels": [{"charges": "+1/0", "above_valence_band_eV": 2.73, "below_conduction_band_eV": 3.31}, {"charges": "0/-1", "above_valence_band_eV": 3.59, "below_conduction_band_eV": 2.45}]}, "ground_state": {"method": "r²SCAN", "program": "our DFT code", "energy_above_hull_meV_per_atom": 0, "magnetic_order_without_4f_moments": "none"}, "notes_on_the_results": {"notes": ["Charges from +1 to −3 were calculated, in a supercell of 48 atoms whose images lie 10.2 Å apart. There, at one mean-value k-point, away from Γ, VASP relaxed 20 defect structures with PBEsol, and then, with r²SCAN, the best at each charge that the defect held. A relaxation stops, often at its first step in the second functional, once it is predicted to gain under 4 meV more in the first or 8 meV in the second, and that gain is counted. One that runs out of steps may have up to 50 meV left. The size correction (after Kumagai and Oba) uses a static permittivity of 7.7 to 9.0 by axis. Of two sites it is on the one that is lowest at a charge of +1, by 0.06 eV in PBEsol. Its other charges were started only there, and on another site its levels may differ.", "VASP then ran HSE06 on five of the defect's structures and on the perfect cell, with the atoms held. Those are the states that were stable in r²SCAN or might become so, and the hybrid hasn't tested any other charge. The valence-band top is the perfect cell's highest level, moved by r²SCAN's step from its k-point to the true top, and the gap of 6.0 eV is HSE06's by our DFT code. The 4f electrons of Sm are held in the core, so any band edge, level or trapping that they would bring is left out.", "The study in r²SCAN has these doubts. At a charge of −3, but for the move of the conduction-band bottom to HSE06's, electrons are bound hardly more deeply than in the perfect crystal, if at all, and may lie on the host. So that charge isn't counted. Whether a charge more negative than −1 is stable isn't known, since that turns on an energy that this method can't give. The hybrid ran only on its structures, so a level beside a charge of −3 isn't settled here either.", "As the Fermi level rises through the gap, the defect's charge seems to go from +1 to 0, then −1, then −3. (+1/0) lies 2.73 eV above the valence-band top and 3.31 eV below the conduction-band bottom. (0/−1) lies 3.59 eV above the valence-band top and 2.45 eV below the conduction-band bottom. (−1/−3) isn't settled, and came out 4.69 eV above the valence-band top and 1.35 eV below the conduction-band bottom. It takes more than one electron at once (negative U), and there the charge −2 lies 0.36 eV higher.", "Counting from the valence-band top, the study from r²SCAN's energies, in the same gap, has (+1/0) at 2.77 eV; (0/−1) at 3.34 eV; (−1/−3) at 4.65 eV. Not all of that study's levels are settled.", "At a charge of +1, it has 1 Se at 1.96 Å and 1 Sm at 2.36 Å, where O had 1 Se at 1.67 Å and 1 Sm at 2.27 Å. At a charge of 0, with one unpaired electron and 63% of the atoms' spin on one Se, it has 1 Sm at 2.12 Å and 1 Se at 2.55 Å, where O had 1 Se at 1.67 Å and 1 Sm at 2.27 Å, and lies 0.5 Å off the site. At a charge of −1, it has 2 Sm at 2.28 to 2.40 Å and 2 O at 2.51 to 2.65 Å, where O had 1 Se at 1.67 Å and 1 Sm at 2.27 Å (of which 1 Se is now 2.83 Å away), and lies 2.1 Å off the site, and one O atom has moved 0.9 Å away from the defect's site. At a charge of −3, it has 1 Sm at 2.13 Å, where O had 1 Se at 1.67 Å and 1 Sm at 2.27 Å (of which 1 Se is now 3.20 Å away), and lies 1.7 Å off the site, and one Se atom has moved 1.3 Å off its site.", "At a charge of −1 it has moved so far that it is really an interstitial beside a vacancy. Only the nearest neighbours are listed, so longer bonds may be left out.", "HSE06 often makes so wide a gap too narrow, by a few tenths of an eV or, in the widest, by over 2 eV, so levels may lie further from one edge or both than is given, and one just inside the true gap may be missed."], "on_the_method": {"known_error": "Twenty donors' levels were 0.13 eV from measured ones on average, but the eight deeper than 0.1 eV were 0.3 off and the worst 1.2."}}, "run_times": {"this_property": ["Our DFT code, r²SCAN single point (24 atoms, 24 k-points): 25 s on 4 vCPUs (Intel Xeon).", "Our DFT code, HSE06 single point with band energies (24 atoms, 3×3×3 k-mesh, bands at 3 k-points): 4.9 min on 16 vCPUs (Intel Xeon).", "Our DFT code, r²SCAN single point with band energies (24 atoms, 54 k-points, bands at 4 k-points): 47 s on 4 vCPUs (Intel Xeon).", "Our DFT code, r²SCAN DFPT Γ-point phonons, permittivity and Born charges with their ground state (24 atoms, 24 k-points, 32-point k-mesh for the field's response in a reduced basis): 9.6 min on 16 vCPUs (AMD EPYC).", "pydefect, finite-size charge corrections, 25 runs: 1 to 4 s each on 4 vCPUs (AMD EPYC), summing to 59 s.", "Its runs, timed or not, include those on the perfect crystal, and the semilocal search for the defect's structures."]}}